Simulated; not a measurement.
{"formula": "NbNi2TeSe2", "space_group": "P2_1/m", "property": "orbital make-up of the electronic states", "method": {"name": "r²SCAN+rVV10, with Löwdin's projections of the states", "program": "our DFT code", "known_error": "In our tests on 61 crystals, our DFT code and VASP agreed within 0.05 eV on a centre and 1 point on a share nine times in ten, but another choice of orbitals often changes a share by 10 to 60% of itself, and typically moves a centre by 0.1 eV, or by 0.3 for an early metal's d and 0.7 for a metal's p."}, "notes": ["Our DFT code projects the states on free atoms' orbitals, made orthogonal by Löwdin's method, and our own script averages over energy, so counts and shares are approximate.", "A shell's centre is the mean energy of the middle 80% of its filled states, over all its element's atoms, and its marks are the means around their 10% and 90% points. Its count includes its share of the bonds, so a formally empty shell has one too.", "Energies are from the Fermi level, and states are counted down to −12 eV, or −17 for Nb 4d, Te 5s, Te 5p and Se 4p. A shell may have gaps between its marks, so its centre is a mean and needn't be a level. Weight in a distant band can pull a mark far out, and the centre too.", "Densities of states are of both spins, and are converged to about 5%, except beside narrow peaks and in dips. Those at the Fermi level are averaged over about 0.1 eV, so beside a steep edge they take in its tail.", "The rest of the states lies in shells that aren't named, such as most elements' outer s, or in no orbital, as between the atoms. Most metals' empty p shells aren't projected on, so their neighbours' counts and shares take in part of that weight.", "These states are calculated without spin–orbit coupling, which would split Se 4p and Te 5p."], "caution": "The crystal's structure or ground state is in some doubt; see the notes after the results.", "structure": {"cell": {"a": 7.006, "b": 3.592, "c": 9.962, "beta": 105.53}, "sites": [["Ni", "2e", 0.0584, 0.25, 0.4333], ["Ni", "2e", 0.5938, 0.25, 0.0873], ["Nb", "2e", 0.2219, 0.25, 0.701], ["Te", "2e", 0.9735, 0.25, 0.1685], ["Se", "2e", 0.5731, 0.25, 0.8445], ["Se", "2e", 0.7208, 0.25, 0.4861]], "relaxed_in": "r²SCAN+rVV10", "starting_structure": "a calculated one from the Open Quantum Materials Database"}, "values": {"filled_shells": {"Ni 3d": {"electrons_per_atom": 8.8, "centre_eV": -1.87, "lower_mark_eV": -3.9, "upper_mark_eV": -0.5}, "Nb 4d": {"electrons_per_atom": 4.3, "centre_eV": -2.94, "lower_mark_eV": null, "upper_mark_eV": -0.6}, "Te 5s": {"electrons_per_atom": 1.8, "centre_eV": -11.56, "lower_mark_eV": -12.2, "upper_mark_eV": -6.9}, "Te 5p": {"electrons_per_atom": 4.2, "centre_eV": -3.29, "lower_mark_eV": -5.4, "upper_mark_eV": -1.0}, "Se 4p": {"electrons_per_atom": 4.4, "centre_eV": -3.98, "lower_mark_eV": -5.9, "upper_mark_eV": -1.0}}, "states_at_the_fermi_level_per_eV_per_atom": 0.58, "mean_states_per_eV_per_atom_in_ranges_from_the_fermi_level": {"−1.5 to 0 eV": 1.17, "−0.3 to 0 eV": 0.79, "0 to 0.3 eV": 0.36, "0 to 1.5 eV": 0.37}, "shares_at_the_fermi_level_percent": {"Ni 3d": 52, "Se 4p": 24, "Nb 4d": 13, "Te 5p": 8, "the rest": 3}, "states_at_the_fermi_level_per_eV_per_atom_of_its_element": {"Ni 3d": 0.9, "Nb 4d": 0.44, "Te 5s": 0.011, "Te 5p": 0.26, "Se 4p": 0.42}}, "ground_state": {"method": "r²SCAN+rVV10", "program": "our DFT code", "energy_above_hull_meV_per_atom": 46, "magnetic_order": "none"}, "notes_on_the_results": {"notes": ["Part of Nb 4d lies far down, among the s bands, which pull its lower mark down to −7.5 eV, so that isn't given as a value.", "Within 1.5 eV of the Fermi level the density of states, per eV and atom and averaged over about 0.1 eV, is highest (1.69) at −1.30 eV. It stays above half of that from −2.63 to −0.18 eV, which reaches beyond those 1.5 eV. Within 1.5 eV of the Fermi level it is lowest (0.13) at +0.60 eV.", "The remaining notes are on the crystal's structure and ground state.", "Another structure of this formula, one from OQMD in space group P2_1/m too but with its atoms arranged differently, lies 21 meV per atom below the crystal."]}, "run_times": {"this_property": ["Our DFT code, r²SCAN+rVV10 single point with density of states (12 atoms, 240 k-points, 1,260-point k-mesh for the density of states): 88 s on 16 vCPUs (Intel Xeon)."]}}